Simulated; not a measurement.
{"formula": "YZnF5", "space_group": "C2/c", "property": "large polarons", "method": {"name": "r²SCAN, by Fröhlich's model and Feynman's solution of it, from the band masses, the Born charges and the vibrations at Γ", "program": "dft", "known_error": "In our tests on six simple semiconductors and halides, the electrons' coupling lay within 20% of the value that follows from measurements in five (listed by Devreese, arXiv:cond-mat/0004497) and was half of it in CuCl (whose measured phonon we took from memory), and holes, edges of d or f bands and compounds of Pb, Bi or Po weren't tested."}, "notes": ["Masses are in electron masses, at the polar phonons' energy from each band edge, and α is the Fröhlich coupling. The model leaves out short-range forces, which can trap a carrier whatever its α.", "Here k is in the reciprocal vectors of the cell that is given.", "The remaining notes are on the crystal's structure and ground state.", "The gap of a halide in r²SCAN is typically 25 to 35% too narrow, by our tests."], "caution": "Some of these results are doubtful; see the notes after them.", "structure": {"cell": {"a": 8.953, "b": 6.641, "c": 7.505, "beta": 114.47}, "sites": [["Y", "4e", 0, 0.4451, 0.25], ["Zn", "4a", 0, 0, 0], ["F", "4e", 0, 0.1073, 0.25], ["F", "8f", 0.0108, 0.3134, 0.9648], ["F", "8f", 0.2391, 0.0275, 0.6247]], "relaxed_in": "r²SCAN", "starting_structure": "a calculated one from the Alexandria database"}, "values": {"electron_frohlich_coupling": 4.35, "electron_polaron_binding_meV": 221, "electron_polaron_mass_m_e": 1.7, "hole_frohlich_coupling": null, "hole_polaron_binding_meV": null, "hole_polaron_mass_m_e": null, "mean_longitudinal_polar_phonon_meV": 48}, "ground_state": {"method": "r²SCAN", "program": "dft", "energy_above_hull_meV_per_atom": 65, "magnetic_order": "none"}, "notes_on_the_results": {"notes": ["ε∞ is 2.21 and ε₀ is 8.12, and 1/ε∞ − 1/ε₀, as a mean over directions, is 0.328. The longitudinal polar modes that screen most lie between 20 and 74 meV. One mean stands for them only roughly.", "Electrons, at Γ: the conductivity mass is 0.58, and α uses ⟨√m⟩² = 0.58. Summed over the polar modes, α is 4.35, and with a mean phonon of 48 meV the length √(ħ/2mω) is 11.7 Å. The polaron is bound by 221 meV, and its mass is 1.7.", "Holes, at the zone-boundary point k = (1, 0, 0): the conductivity mass is 1.7, and α uses ⟨√m⟩² = 2.2. Summed over the polar modes, α is 8.68, and with a mean phonon of 47 meV the length √(ħ/2mω) is 6.0 Å. The polaron is bound by 513 meV, and its mass is 400. With the band's anisotropy, the coupling is taken to add to the polaron's mass as α = 11.61 would in a round band. By direction and band, the masses run from about 0.89 to 17 or more, so one mass stands for them only roughly. The polaron's binding and mass are unsure, since so strongly coupled a carrier may well trap itself and hop, which a large polaron's model doesn't describe. None of these numbers for the holes counts as a value, since in r²SCAN another valley at Γ, or a flat stretch of the band, lies within 0.05 eV of their edge, and the model leaves that out."]}, "run_times": {"this_property": ["r²SCAN DFPT Γ-point phonons, permittivity and Born charges with their ground state (14 atoms, 48 k-points, further k-points of its own for the field's response): 30 s on 16 vCPUs (Intel Xeon).", "r²SCAN single point with band energies, 2 runs (14 atoms, 48 k-points, bands at 105 k-points): 6 to 8 s each on 16 vCPUs (Intel Xeon).", "r²SCAN single point with band energies, 2 runs (14 atoms, 48 k-points, bands at 5 k-points): 10 s each on 4 vCPUs (Intel Xeon).", "Together these used 13 vCPU-minutes."]}}